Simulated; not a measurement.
{"what": "Modifying a surface, as before an etch: added Cl, on bare β-Si₃N₄(10-10)", "coverage": "2 Cl atoms in the cell, which is 1.5 per nm², or 1/3 for each (1×1) cell of the unreconstructed face", "series": "The coverage changes, through 2, 4, 6, 8, 12 and 18 in the cell.", "method": "Plane-wave PAW DFT in our DFT code, with a smooth cutoff centred on 570 eV, a Γ-centred 2×2 mesh, a dipole correction, and Gaussian smearing of 0.02 eV, extrapolated to zero. Slabs and gases were relaxed in r²SCAN+rVV10. RPBE, rev-vdW-DF2 and HSE06 are single points on the r²SCAN+rVV10 structures and lattice, and of those only rev-vdW-DF2 has dispersion. The cell keeps the untreated lattice, so a modified layer can be strained. Energies have no zero-point, thermal or spin–orbit terms, and none is a barrier. Each slab's energy had a search for lower electronic states, spin-polarised ones included (a lighter one in HSE06). Each gas is the lowest of a few shapes, in each functional's own lowest spin, which needn't be the measured ground state.", "starting_surface": "H₁₂N₄₈Si₃₆, over 132.4 Å². The slab was cut from the bulk crystal, with six planes of Si. Its lowest layers are held at the bulk's places, and their cut bonds are capped with H. Its top was annealed with the learned potential PET-MAD-S 1.6, and r²SCAN+rVV10 then chose among several forms. This is the cleaved face, on which half of the threefold Si atoms have sunk towards a fourth N. It has states in the gap.", "search": "Basin hopping with short anneals, on the learned potentials PET-MAD-XS and PET-MAD-S (1.6), which have no spin, tried 5,204 structures, with the added atoms on the surface, in its bonds and beneath it. The surface's own atoms could move, but none was added or lost. A structure didn't count if a molecule had come off, if two like added atoms had bonded, if one lay among the held atoms, or if it stood over 6 Å above the starting top. DFT calculated 10 of them and relaxed 7, with PET-MAD-S choosing the optimiser's steps. DFT ranked them without spin, apart from the few that had a search for lower states, and then tried 4 of the others again with spin. The lowest in this cell needn't be the real surface's form, nor one that it can reach.", "known_errors": "This surface's values haven't been checked against measurements. On elemental metals, r²SCAN+rVV10 overbound 14 measured adatoms by a mean 12% of their bonds (0.41 eV), and RPBE erred by 5%. Against nine measured enthalpies of reactions among main-group gases, the bare electronic energies were off by a mean 2% (0.16 eV) in r²SCAN+rVV10, 8% in RPBE, 5% in rev-vdW-DF2 and 2% in HSE06. Against four of tungsten's fluorides, which also lack spin–orbit coupling, r²SCAN+rVV10 overbound by a mean 7% (0.9 eV). Removal energies haven't been checked against measurements, and aren't etch rates. They can jump by several eV between coverages, with how well the hole heals. Of about 1,600 whose remaining atoms another calculation also reached, a fifth were over 10% lower with the rest in its lowest known form. RPBE's removal energies can be far below the others'. In one test each on Si, TiN and HfO₂, relaxing the slabs in RPBE at its own volume raised them by 1, 5 and 19% (up to 0.65 eV), which closed under a fifth of that difference. A second search, twice as hard and from another seed, ended over 0.05 eV a cell above or below the first in 3 of 78 plain overlayers, and in 33 of 76 rebuilt layers. Those 33 differed by a median 3% of the mean reaction energy (0.04 eV), and four by over 10%. On the same structures and one k-point, VASP differed from our DFT code by a mean 0.7% in both 173 reaction energies (0.01 eV) and 100 removal energies (0.03 eV). Lower structures can still have been missed. A rebuilt layer's shift of levels depends on the structure that its search ended in, which all the methods share. In 76 such layers a second search moved it by a mean 22% (0.24 eV) in r²SCAN+rVV10, and by up to 2 eV, with a change of sign. It moved 78 plain overlayers' shifts by a mean 4%, and seven of those by 0.05 to 0.5 eV.", "lowest_structure_in_r²SCAN+rVV10": "Back bonds broken in the cell: 3. Added atoms that lie beneath a neighbour: 0.", "reaction_energies_eV (negative is downhill)": [{"reaction": "1/2 Cl₂(g) → Cl(surface)", "mean_from_the_starting_surface": {"r²SCAN+rVV10": -3.37, "RPBE": -2.99, "rev-vdW-DF2": -3.13, "HSE06": -3.02}, "methods_on_its_sign": "they agree"}, {"reaction": "Cl(g) → Cl(surface)", "mean_from_the_starting_surface": {"r²SCAN+rVV10": -4.68, "RPBE": -4.28, "rev-vdW-DF2": -4.54, "HSE06": -4.32}, "methods_on_its_sign": "they agree"}, {"reaction": "HCl(g) → Cl(surface) + 1/2 H₂(g)", "mean_from_the_starting_surface": {"r²SCAN+rVV10": -2.41, "RPBE": -2.08, "rev-vdW-DF2": -2.27, "HSE06": -2.04}, "methods_on_its_sign": "they agree"}], "the_modified_layer": {"about": "All in r²SCAN+rVV10, as means over each group. For the surface's own atoms, two numbers are the values before and after the modification. Bonds are judged by distance. A back bond joins two of the starting surface's atoms, other than H and terminal groups, and counts as broken once it's 25% longer or another atom has gone into it. ICOHP (more negative for a stronger covalent bond, and not a bond energy) and the bond order ICOBI come from our DFT code's own, still provisional projection, and compare only between bonds of the same elements. Bader's charges are left out where their basins are in doubt. Löwdin's depend on the projection, and show only trends.", "added_atoms": [{"atoms": "2 Cl, bonded to 1 Si", "height_over_those_Å": 2.03, "Bader_charge_e": -0.78, "Löwdin_charge_e": -0.22, "Cl–Si": {"length_Å": 2.035, "ICOHP_eV": -7.94, "ICOBI": 0.9}}], "lowest_and_highest_added_atom_over_the_starting_top_Å": [2.47, 2.47], "mean_distance_to_the_nearest_like_added_atom_Å": {"Cl": 7.6}, "the_surface's_atoms": [{"atoms": "2 Si, bonded to 1 Cl of the added atoms", "rise_Å": 0.75, "Bader_charge_e": [3.11, 3.19], "change_of_Löwdin_charge_e": -0.07, "back_bonds_an_atom": {"before": 3.5, "kept": 3.0, "broken": 0.5}, "kept_back_bonds": {"to": "N", "length_Å": [1.666, 1.72], "ICOHP_eV": [-9.27, -8.06], "ICOBI": [0.965, 0.786]}}], "broken_back_bonds_in_the_cell": 3, "the_cell's_net_and_summed_absolute_moments_μB": {"after": [-0.0, 1.6]}}, "levels_eV": {"about": "The edges are the highest filled and lowest empty levels on the mesh, from the vacuum over the top face. The whole slab's are often states of its untreated back, so the upper half's take only levels with a third or more of their weight above about the starting slab's middle, and can jump by 1 eV or more as a level crosses that share. They are a thin slab's, which may be surface states, and aren't the bulk's ionisation energy or electron affinity.", "edges": {"r²SCAN+rVV10": {"before": {"whole_slab": [-5.14, -3.24], "upper_half": [-5.14, -3.24]}, "after": {"whole_slab": [-6.19, -5.12], "upper_half": [-6.19, -5.12]}}, "HSE06": {"before": {"whole_slab": [-5.7, -2.94], "upper_half": [-5.7, -2.94]}, "after": {"whole_slab": [-6.62, -4.81], "upper_half": [-6.62, -4.81]}}}, "rise_of_the_vacuum_level_over_the_held_atoms'_potential": {"r²SCAN+rVV10": -0.24, "RPBE": -0.2, "rev-vdW-DF2": -0.23, "HSE06": -0.25}}, "other_structures": {"others_that_r²SCAN+rVV10_relaxed_to_within_0.01_to_0.2_eV_a_cell": 2}, "structure": {"about": "Relaxed in r²SCAN+rVV10, in Cartesian Å, and without its 36 deepest atoms.", "cell": [[11.558, 0.0, 0.0], [-1.572, 11.451, 0.0], [0.0, 0.0, 26.0]], "added": ["Cl 9.98 1.48 10.85", "Cl 3.41 7.21 10.85"], "others": ["Si 3.47 7.28 8.81", "Si 10.03 1.55 8.81", "N 4.12 1.40 8.40", "N 9.12 7.12 8.40", "N 6.86 9.11 8.37", "N 1.86 3.39 8.37", "N 4.83 10.88 8.37", "N -0.16 5.15 8.37", "N 5.09 6.95 8.30", "N 2.93 8.84 8.30", "N 9.50 3.12 8.30", "N 0.10 1.23 8.30", "N 0.72 10.75 8.26", "N 7.28 5.02 8.26", "Si -0.91 11.13 8.21", "Si 5.66 5.41 8.21", "Si 1.32 9.19 8.20", "Si 7.89 3.47 8.20", "N 9.01 0.39 8.12", "N 2.45 6.12 8.12", "N 6.79 2.25 8.12", "N 0.23 7.98 8.12", "N 4.59 4.17 8.12", "N 9.58 9.89 8.12", "Si 5.09 2.52 7.71", "Si 10.08 8.24 7.71", "Si 7.34 0.62 7.70", "Si 0.78 6.34 7.70", "Si 7.89 10.22 7.69", "Si 2.90 4.50 7.69", "Si 3.32 0.47 7.33", "Si 8.31 6.20 7.33", "Si 6.07 8.09 7.33", "Si 1.08 2.36 7.33", "Si 3.93 9.95 7.33", "Si 10.49 4.23 7.33", "N 2.70 10.79 6.38", "N 2.07 1.26 6.38", "N 7.07 6.98 6.38", "N 9.27 5.06 6.38", "N 4.90 8.91 6.34", "N -0.09 3.18 6.34", "N 5.07 2.51 5.95", "N 10.07 8.24 5.95", "N 7.26 0.61 5.94", "N 0.70 6.33 5.94", "N 7.88 10.15 5.94", "N 2.89 4.42 5.94", "Si 6.14 1.52 5.00", "Si 6.75 11.06 5.00", "Si 3.95 3.42 5.00", "Si 8.94 9.15 5.00", "Si -0.43 7.24 5.00", "Si 1.76 5.33 5.00", "Si 2.61 10.73 4.63", "Si 4.80 8.82 4.63", "Si 2.00 1.19 4.63", "Si 6.99 6.91 4.63", "Si 9.18 5.00 4.63", "Si -0.19 3.10 4.63"]}, "second_code": {"method": "r²SCAN+rVV10 single points on the same structures, in our DFT code and in VASP (600 eV), in eV. Both use one k-point, so they compare the codes and aren't converged values.", "1/2 Cl₂(g) → Cl(surface)": {"our DFT code": -3.39, "VASP": -3.44}}, "run_times": ["r²SCAN+rVV10 relaxation of the starting surface in our DFT code, with other functionals' single points (96 atoms): 328 s on 16 vCPUs (AMD EPYC).", "r²SCAN+rVV10 relaxations of a gas in our DFT code, with other functionals' single points, 4 runs (1 to 2 atoms): 29 to 291 s each on 8 vCPUs (AMD EPYC).", "relaxations with the treatment undone, on the learned potential PET-MAD-S (1.6): 24 s on 16 vCPUs (AMD EPYC 9755).", "HSE06 single points in our DFT code, from r²SCAN+rVV10's states, 2 runs (96 to 98 atoms): 635 to 710 s each on 32 vCPUs (AMD EPYC 9755, Intel Xeon).", "basin hopping on the learned potentials PET-MAD-XS and PET-MAD-S (1.6), 2 runs (98 atoms): 1,288 to 1,322 s each on 16 vCPUs (AMD EPYC).", "r²SCAN+rVV10 relaxations of a coverage's candidates in our DFT code, with other functionals' single points, 2 runs (98 atoms): 2,348 to 10,016 s each on 16 vCPUs (Intel Xeon, Intel Xeon Platinum 8488C).", "a look for atoms to remove, on the learned potential PET-MAD-S (1.6): 2 s on 16 vCPUs (Intel Xeon).", "single point with r²SCAN+rVV10 in our DFT code, 2 runs (96 to 98 atoms): 49 to 260 s each on 16 vCPUs (AMD EPYC, Intel Xeon)."]}